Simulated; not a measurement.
{"formula": "MgNi2Bi4", "space_group": "Cmcm", "property": "plasma frequency and Fermi velocity", "method": {"name": "r²SCAN+rVV10", "program": "The DFT code and BoltzTraP2 26.3.1", "known_error": "In our tests on 28 metals, its plasma frequencies missed the measured ones by 13% in the median and were mostly too high, most of all in the magnets Fe and FeSn, at 1.7 and 2.6 times the measured."}, "notes": ["BoltzTraP2 interpolated the bands from 795 irreducible k-points. The sums over the Fermi surface are at 300 K, without spin–orbit coupling. The plasma frequency is Drude's, unscreened. All electrons are taken to have one mean free path λ, which isn't calculated. Correlations that make electrons heavier are left out."], "values": {"plasma_frequency_eV": 4.21, "rms_fermi_velocity_1e5_m_per_s": 6.32, "resistivity_times_mean_free_path_1e-16_ohm_m2": 18.8, "lowest_plasma_frequency_eV": 3.04, "highest_plasma_frequency_eV": 4.7, "resistivity_times_mean_free_path_along_best_axis_1e-16_ohm_m2": 15.0, "resistivity_times_mean_free_path_along_worst_axis_1e-16_ohm_m2": 35.2}, "structure": {"cell": {"a": 3.998, "b": 13.25, "c": 12.659}, "sites": [["Mg", "4c", 0, 0.203, 0.25], ["Ni", "4c", 0, 0.0103, 0.25], ["Ni", "4c", 0, 0.3954, 0.25], ["Bi", "8f", 0, 0.1584, 0.6192], ["Bi", "8f", 0, 0.4361, 0.6173]], "relaxed_in": "r²SCAN+rVV10", "starting_structure": "a calculated one from the Open Quantum Materials Database"}, "ground_state": {"method": "r²SCAN+rVV10", "program": "dft", "energy_above_hull_meV_per_atom": 0, "magnetic_order": "none"}, "notes_on_the_results": {"notes": ["The plasma frequency is 4.70 eV along a, 4.67 along b and 3.04 along c, with a root mean square of 4.21.", "The resistivity times λ is 15.0 × 10⁻¹⁶ Ω m² along b, 15.5 along a and 35.2 along c, with a harmonic mean of 18.8."]}, "run_times": {"this_property": ["r²SCAN+rVV10 single point with band energies, 7 runs (14 atoms, 180 k-points): from 20 s (bands at 54 k-points) to 87 s (bands at 795 k-points) on 16 vCPUs (AMD EPYC), summing to 5.4 min.", "BoltzTraP2, band interpolation and Boltzmann transport, 4 runs (14 atoms): from 5 s (9 bands, 54 irreducible k-points) to 8 s (9 bands, 795 irreducible k-points) on 4 vCPUs (AMD EPYC), summing to 23 s.", "Together these used 87 vCPU-minutes."]}}